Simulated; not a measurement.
{"formula": "Nb3Se5Cl7", "space_group": "P2_1/m", "property": "the gap in a hybrid made for molecules, with unscreened exchange at long range", "method": {"name": "a long-range corrected hybrid, starting from the crystal as relaxed in r²SCAN+rVV10", "program": "dft", "settings": {"hybrid": "CAM-B3LYP"}, "run_in": "CAM-B3LYP", "as_run": ["The DFT code calculated the crystal as relaxed in r²SCAN+rVV10, with no atom moved, in CAM-B3LYP, which has 19% exact exchange at short range and 65% at long range, with parameters fitted to molecules."], "in_general": "CAM-B3LYP (Yanai et al., 2004) and LC-ωPBE (Vydrov and Scuseria, 2006) lack a crystal's screening. Spin–orbit coupling and zero-point motion are left out. Allowing for those, in our tests CAM-B3LYP's gaps were 1 to 3 eV too wide in semiconductors and main-group oxides, and LC-ωPBE's 4 to 5, reaching 5 and 7 with partly filled d shells. CAM-B3LYP was within about 1 eV in alkali halides and alkaline-earth fluorides. The DFT code gives the levels and the moments. Our own scripts find the band edges, taking levels between the k-mesh's points from a like hybrid of shorter range."}, "notes": ["The DFT code calculated the crystal as relaxed in r²SCAN+rVV10, with no atom moved, in CAM-B3LYP, which has 19% exact exchange at short range and 65% at long range, with parameters fitted to molecules."], "structure": {"cell": {"a": 7.62, "b": 12.661, "c": 8.093, "beta": 106.88}, "sites": [["Nb", "2e", 0.0958, 0.25, 0.018], ["Nb", "4f", 0.4769, 0.1096, 0.4405], ["Se", "2e", 0.0719, 0.25, 0.7322], ["Se", "4f", 0.2112, 0.5298, 0.3728], ["Se", "4f", 0.3131, 0.026, 0.6548], ["Cl", "2e", 0.2103, 0.25, 0.3713], ["Cl", "2e", 0.5547, 0.25, 0.6833], ["Cl", "2e", 0.6754, 0.25, 0.3525], ["Cl", "4f", 0.1078, 0.6171, 0.9613], ["Cl", "4f", 0.3526, 0.1169, 0.0984]], "relaxed_in": "r²SCAN+rVV10", "starting_structure": "a measured one from the Crystallography Open Database"}, "values": {"band_gap_by_CAM-B3LYP_in_eV": 4.95}, "notes_on_the_results": {"notes": ["Band gap (CAM-B3LYP): 4.95 eV, direct, at the zone-boundary point k = (0.5, 0, −0.5). The valence bands are as high at the zone-boundary point k = (0.5, 0, 0), to within 0.01 eV. r²SCAN+rVV10's own gap is 1.25 eV, from the zone-boundary point k = (0.5, 0, 0) to the zone-boundary point k = (0, 0, 0.5), and its least direct gap is 1.29 eV. Here k is in the reciprocal axes of the conventional cell."]}, "run_times": {"this_calculation": ["CAM-B3LYP single point (30 atoms, 12 k-points): 1.9 min on 32 vCPUs (AMD EPYC).", "The DFT code, double-range-separated hybrid single point with band energies (30 atoms, 12 k-points, bands at 7 k-points): 4.0 min on 32 vCPUs (AMD EPYC).", "Together these used 3.1 vCPU-hours."]}}